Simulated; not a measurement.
{"formula": "Sc2Cl3", "space_group": "C2/m", "property": "refractive index and optical absorption", "method": {"name": "r²SCAN+rVV10 by independent particles, moved to HSE06's gap, without excitons, local fields, phonons or spin–orbit coupling", "program": "dft", "known_error": "In our tests on 54 crystals with direct gaps over 1.2 eV, it missed the refractive index measured below the gap by 3% on average, while Abbe numbers were about a quarter too high, and absorption near the edge was often only half the measured."}, "notes": ["Local fields would lower the index and the absorption most for light polarised perpendicular to its chains.", "The onsets share the error of HSE06's gap. In our tests on 150 semiconductors to which it gave 1 to 4 eV, HSE06 missed the measured gap by 0.3 eV on average, and was up to about 1 eV too narrow in ionic ones."], "caution": "The crystal's structure or ground state is in some doubt; see the notes after the results.", "structure": {"cell": {"a": 15.351, "b": 3.521, "c": 9.253, "beta": 108.4}, "sites": [["Sc", "4i", 0.087, 0, 0.4607], ["Sc", "4i", 0.4163, 0, 0.2406], ["Cl", "4i", 0.141, 0, 0.9581], ["Cl", "4i", 0.2964, 0, 0.3735], ["Cl", "4i", 0.4194, 0, 0.7493]], "relaxed_in": "r²SCAN+rVV10", "starting_structure": "a guess, made by putting other elements into another crystal's structure, and relaxing or resizing it with learned potentials"}, "values": {"refractive_index_at_long_wavelengths": 2.63, "electronic_permittivity": 6.92, "refractive_index_at_589_nm": 1.7, "refractive_index_at_589_nm_by_polarisation": {"nearly perpendicular to the ab plane": 1.5, "along b": 1.91, "at 6° from a": 1.84}, "birefringence_at_long_wavelengths": 0.109, "birefringence_at_589_nm": 0.408, "abbe_number": null, "onset_of_direct_absorption_at_1_per_μm_eV": 1.26, "onset_above_band_gap_eV": 0.05, "onset_of_direct_absorption_at_10_per_μm_eV": 1.45, "direct_absorption_at_589_nm_per_μm": 36, "efficiency_of_an_ideal_solar_cell_0.5_μm_thick_by_direct_absorption_percent": 31.0}, "ground_state": {"method": "r²SCAN+rVV10", "program": "dft", "energy_above_hull_meV_per_atom": 0, "magnetic_order": "none"}, "notes_on_the_results": {"notes": ["Every transition is moved up by 0.35 eV, which makes the least direct gap 1.26 eV, as in HSE06. The band gap in HSE06 is 1.21 eV, and without phonons nothing is absorbed between the two.", "The transition across r²SCAN+rVV10's least direct gap, at Γ, is weak: its Kane energy 2|p|²/m is 0.23 eV, as a mean over polarisations. No transition at that point up to 3.0 eV higher has a mean Kane energy of 1 eV.", "Some polarisation reaches 1 per μm at 1.26 eV, and at 1.60 eV all of them do, a spread of 0.34 eV. The first polarisation lies nearly perpendicular to the bc plane and the last along b, 90° apart.", "Up to 8 eV, the mean ε₂, smoothed by 0.1 eV, has peaks of 10 at 1.9 eV, 2.7 at 3.2 eV and 3.4 at 4.2 eV.", "Light of 589 nm lies above the direct gap, so the index there is the real part of a complex one, which we haven't tested and which can change fast with the wavelength. The mean index doesn't rise from 656 nm to 486, where it is 3.57 and 1.75, so it has no Abbe number.", "Sunlight (AM1.5G) offers 39.6 mA/cm² above the band gap of 1.21 eV, of which a film 500 nm thick on a mirror, with no reflection at its front, absorbs 37.0 by direct transitions. With only the radiative loss of a perfect absorber with that gap, a film's efficiency would be 31.0%.", "The remaining notes are on the crystal's structure and ground state.", "The crystal's relaxation moved far from the starting structure.", "At its size, the gap in r²SCAN+rVV10 is typically 20 to 40% too narrow, by our tests, and can be under half the real one."]}, "run_times": {"this_property": ["HSE06 single point with band energies (10 atoms, 60 k-points, bands at 5 k-points): 32 s on 16 vCPUs (Intel Xeon).", "r²SCAN+rVV10 single point with independent-particle optics (10 atoms, 144 k-points, 108 bands, k·p interpolation between the k-points): 72 s on 4 vCPUs (Intel Xeon).", "r²SCAN+rVV10 single point with independent-particle optics (10 atoms, 144 k-points, 1 k-point for the optics, 36 empty bands): 47 s on 4 vCPUs (Intel Xeon).", "Together these used 16 vCPU-minutes."]}}